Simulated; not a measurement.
{"formula": "Al2O3", "space_group": "Pna2_1", "property": "orbital make-up of the electronic states", "method": {"name": "r²SCAN, with Löwdin's projections of the states", "program": "our DFT code", "known_error": "In our tests on 61 crystals, our DFT code and VASP agreed within 0.05 eV on a centre and 1 point on a share nine times in ten, but another choice of orbitals often changes a share by 10 to 60% of itself, and typically moves a centre by 0.1 eV, or by 0.3 for an early metal's d and 0.7 for a metal's p."}, "notes": ["Our DFT code projects the states on free atoms' orbitals, made orthogonal by Löwdin's method, and our own script averages over energy, so counts and shares are approximate.", "A shell's centre is the mean energy of the middle 80% of its filled states, over all its element's atoms, and its marks are the means around their 10% and 90% points. Its count includes its share of the bonds, so a formally empty shell has one too.", "What a shell has below the lowest energy that is counted, as in the 2s bands of N, O and F, is left out, so its count can be short.", "Energies are from the valence-band top, and states are counted down to −12 eV. A shell may have gaps between its marks, so its centre is a mean and needn't be a level. Weight in a distant band can pull a mark far out, and the centre too.", "The shares of the highest filled and the lowest empty state are means over any states that are degenerate with them. Those within 0.3 eV can differ, since a flatter band nearby can outweigh that state.", "The remaining notes are on the crystal's structure and ground state.", "A real form can lie above another if it is made at high pressure or temperature. DFT can also misrank two forms, as r²SCAN puts rutile above anatase, and hcp Co above bcc.", "The gap in r²SCAN is typically 20 to 30% too narrow, by our tests."], "caution": "Some of these results are doubtful; see the notes after them.", "structure": {"cell": {"a": 4.837, "b": 8.311, "c": 8.937}, "sites": [["Al", "4a", 0.1733, 0.0305, 0], ["Al", "4a", 0.1838, 0.66, 0.0098], ["Al", "4a", 0.1862, 0.346, 0.788], ["Al", "4a", 0.1771, 0.3476, 0.2007], ["O", "4a", 0.0206, 0.8243, 0.1288], ["O", "4a", 0.0214, 0.4881, 0.6353], ["O", "4a", 0.0186, 0.1685, 0.1411], ["O", "4a", 0.1566, 0.6686, 0.3742], ["O", "4a", 0.1568, 0.999, 0.4053], ["O", "4a", 0.1566, 0.3388, 0.3996]], "relaxed_in": "r²SCAN", "starting_structure": "a measured one from the Crystallography Open Database"}, "values": {"filled_shells": {"Al 3p": {"electrons_per_atom": 0.7, "centre_eV": -4.03, "lower_mark_eV": -6.0, "upper_mark_eV": -1.9}, "O 2p": {"electrons_per_atom": 5.2, "centre_eV": -2.91, "lower_mark_eV": -5.8, "upper_mark_eV": -0.7}}, "shares_within_0.3_eV_of_the_valence_band_top_percent": {"O 2p": 97, "Al 3p": 1, "the rest": 2}, "shares_within_0.3_eV_of_the_conduction_band_bottom_percent": {"Al 3p": 5, "O 2p": 3, "the rest": 92}, "shares_of_the_highest_filled_state_percent": {"O 2p": 98, "Al 3p": 1, "the rest": 1}, "shares_of_the_lowest_empty_state_percent": {"the rest": 99}}, "ground_state": {"method": "r²SCAN", "program": "our DFT code", "energy_above_hull_meV_per_atom": 24, "magnetic_order": "none"}, "notes_on_the_results": {"notes": ["The rest of the states lies in shells that aren't named, such as most elements' outer s, or in no orbital, as between the atoms. At the conduction-band bottom it is so large that the named shells are a poor description.", "The remaining notes are on the crystal's structure and ground state.", "The crystal lies 24 meV per atom above another structure of this formula, a measured one (COD 2300448) in space group R-3c."]}, "run_times": {"this_property": ["Our DFT code, r²SCAN single point with density of states (40 atoms, 45 k-points, 588-point k-mesh for the density of states): 55 s on 16 vCPUs (AMD EPYC)."]}}